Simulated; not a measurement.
{"step": "TiBr* → Ti* + Br*", "face": "Al₃Ti(110)", "about": "Part of a network of reactions for the thermal atomic layer deposition of Al3Ti on itself. The slab was cut from the crystal at rev-vdW-DF2's lattice (a = 3.833, c = 8.610 Å), and is 8.1 Å thick, with its lowest 57% of atoms held and Al outermost. In rev-vdW-DF2 it had the lowest surface energy of 23 endings of 9 low-index faces that aren't polar, each in its smallest cell, at chemical potentials midway between those of the film's equilibria with its two neighbouring solids. In rev-vdW-DF2's tests of this slab with Cl, CO and an adatom, a finer k-mesh than the energies' moved an energy of adsorption by up to 0.03 eV (1.9%), a wider cell (where the site was the same) by 0.007 eV (0.5%), and more held layers by 0.07 eV (4.5%), where the percentages are of those energies' mean size.", "method": "Plane-wave PAW DFT in our DFT code. rev-vdW-DF2 made the structures and vibrations, from starts that learned potentials proposed, and r²SCAN+rVV10, optB88-vdW and RPBE are single points on those structures. optB88-vdW is close kin to rev-vdW-DF2, so their agreement shows little, and RPBE has no dispersion, so it binds large fragments too weakly. A star marks what is adsorbed. Each fragment is alone in its cell on a clean face, where a film that grows is crowded and rough. Energies are electronic, with no zero-point energy unless they say so. The slab is Al66Ti18, with its lowest 48 atoms held, in a cell of 1.40 nm² by 25 Å, with a dipole correction. Its k-mesh is 2×2 shifted for structures and 3×3 shifted for energies, which are extrapolated from a Gaussian smearing of 0.2 eV. Each energy had a search for lower electronic states. rev-vdW-DF2's also tested for a magnet, and the other methods have spin only where it found one. Wavenumbers are with the slab held still, so by the reduced mass the stretch of a bond to one of its atoms is too low, by up to about half where that atom is much the lighter. Reactants and products are each at their lowest found, and apart, from runs that aren't among those timed here. Atoms count as bonded within 1.22 times the sum of their covalent radii plus 0.1 Å, and hollows of different stacking aren't told apart.", "search": "The learned potential PET-MAD began 18 scans and 40 guesses with the bonds half made, and refined the lowest, which it also tried at 24 other places. Another learned potential climbed from 32 copies of the lowest tops. DFT tried 3 of the lowest paths, and a lower one may exist. Moves between sites and conformers are taken to be faster than the step. One calculator jumped between all these structures, which is the likely cause of any warning on its trajectory's energy.", "known_errors": ["Against 15 barriers of small molecules on Ru, Rh, Ir and NiAl, derived from measurements (three are those of functionals that match molecular beams, one of them RPBE), the mean absolute error was 0.41 eV (46% of the mean size) in rev-vdW-DF2, 0.50 (55%) in r²SCAN+rVV10, 0.35 (39%) in optB88-vdW and 0.16 (18%) in RPBE. On average rev-vdW-DF2 put the 7 from the gas 0.56 eV (77%) too low, the 5 splittings on the surface 0.29 eV (31%) too low and the 3 recombinations 0.28 eV (22%) too high. In rev-vdW-DF2, 29 differences between them of over 0.2 eV (0.87 on average) were 58% off, and 86% had the right sign. So rev-vdW-DF2 missed our pass mark (0.2 eV and 25%, with differences under 50% off and 85% right in sign). RPBE met it. Trends between faces are barely tested. No measured case had a halogen, a precursor or a large ligand, or was on Mo or a silicide.", "In all 26 whole reactions that were checked against tabulated enthalpies (of metal halides, carbonyls and RuO₄), all four methods put the way from the gaseous precursor to the film too far uphill, by a mean 1.6 to 1.9 eV a molecule (47% to 57% of the mean size). Their spread doesn't show this error, and how it's shared among the steps is unknown.", "A random 162 steps were searched again on PET-MAD alone, about three times as hard and from another seed. In rev-vdW-DF2 its top was over 0.1 eV lower (about 14% of a typical barrier) in 24, and that much higher in 11. Only 10 of the lower ones were converged saddles that lead to the products, and those were at most 0.5 eV lower.", "As a test of the program alone, VASP made r²SCAN+rVV10 single points on the same structures for 1099 steps of smaller fragments without spin. Its barriers differed from our DFT code's by a mean 0.004 eV (0.6% of their mean size), and by at most 0.03."], "outcome": "The top is a saddle that was converged on DFT's forces, with a negative curvature along its mode. DFT relaxations from its two sides gave the structures before and after it. Those could stop at 0.05 eV/Å, so either may be a shelf and no true minimum.", "top_above_the_reactants_eV": {"r²SCAN+rVV10": 1.27, "optB88-vdW": 1.22, "RPBE": 1.31}, "reaction_energy_eV": {"rev-vdW-DF2": 0.86, "r²SCAN+rVV10": 0.97, "optB88-vdW": 0.87, "RPBE": 1.0, "range": "0.14 eV, 15% of their mean size (0.11 eV without RPBE)", "signs": "agree"}, "rates": {"about": "By transition-state theory, at kT/h over the highest in free energy of the top and the two sides, with no tunnelling, diffusion or count of equivalent paths. Where two fragments meet, a constant is per site, and is to be multiplied by both coverages. The adsorbate's atoms vibrate harmonically on a rigid slab, with imaginary modes and those under 50 cm⁻¹ raised to that, which understates the entropy of what is loosely bound.", "°C": [200, 300, 400], "forward": {"rev-vdW-DF2_zero_point_change_to_the_top_eV": -0.01, "rev-vdW-DF2_prefactor_over_the_top_at_300_°C_per_s": "3.1e+12", "log10_rate_constant_per_s": {"rev-vdW-DF2": [-0.3, 2.0, 3.5], "r²SCAN+rVV10": [-0.9, 1.4, 3.1], "optB88-vdW": [-0.4, 1.9, 3.5], "RPBE": [-1.4, 1.1, 2.8], "range": [1.1, 0.9, 0.7], "range_without_RPBE": [0.6, 0.6, 0.4]}}, "backward": {"rev-vdW-DF2_zero_point_change_to_the_top_eV": 0.0, "rev-vdW-DF2_prefactor_over_the_top_at_300_°C_per_s": "2.8e+12", "log10_rate_constant_per_s": {"rev-vdW-DF2": [8.8, 9.4, 9.9], "r²SCAN+rVV10": [9.3, 9.9, 10.2], "optB88-vdW": [8.7, 9.4, 9.8], "RPBE": [9.2, 9.7, 10.1], "range": [0.6, 0.5, 0.4], "range_without_RPBE": [0.6, 0.5, 0.4]}}}, "in_rev-vdW-DF2": {"apart": {"TiBr*": "Ti to 5 Al", "Ti*": "Ti to 4 Al and 1 Ti", "Br*": "Br to 2 Al"}, "along_the_path": {"before": {"eV_against_the_top_on_the_structures_mesh": -1.11, "parting_Ti1–Br2_Å": 2.49, "bonded": "Ti to 4 Al and 1 Ti; Br to 1 Al"}, "top": {"eV_against_the_top_on_the_structures_mesh": 0.0, "parting_Ti1–Br2_Å": 4.88, "bonded": "Ti to 3 Al and 1 Ti; Br to 2 Al"}, "after": {"eV_against_the_top_on_the_structures_mesh": -0.19, "parting_Ti1–Br2_Å": 5.91, "bonded": "Ti to 5 Al; Br to 2 Al"}}, "at_the_top": {"bonds_to_the_slab_Å": {"Ti1–Al(s)": [2.6, 2.6, 2.65], "Ti1–Ti(s)": [2.76], "Br2–Al(s)": [2.56, 2.59]}, "bader_charge_e": -0.38, "bader_charges_e": {"Ti1": 0.44, "Br2": -0.82}, "work_function_eV": {"clean": 4.3, "with_it": 4.15}, "d_band_centre_of_the_bonded_atoms_when_clean_eV": 1.23, "moment_of_the_cell_μB": 1.36, "largest_move_of_a_slab_atom_Å": 0.2, "wavenumbers_cm-1": "31 36 57 135 202 209", "structure_Å": "Ti1 0.00 0.00 1.08; Br2 -4.25 -2.12 2.21; Ti(s) -1.50 0.01 -1.23; Al(s) 1.17 0.00 -1.30; Al(s) -0.17 2.35 -0.01; Al(s) -0.16 -2.35 0.00; Al(s) -2.85 -2.13 0.07; Al(s) -5.68 -2.13 0.05"}}, "doubts": ["Some of these results are doubtful; see the notes after them."], "notes_on_the_results": {"doubts": ["TiBr* had the program's warning on its electronic state: unconfirmed state.", "On a rigid slab the saddle has no imaginary mode, so its lowest one is left out of the rates.", "The top had the program's warning on its electronic state: unconfirmed state."]}, "run_times": ["a search for a fragment's poses with the learned potential PET-MAD (86 atoms): 97 s on 16 vCPUs (AMD EPYC).", "a search for a step's saddles with the learned potential PET-MAD (86 atoms): 556 s on 16 vCPUs (AMD EPYC).", "rev-vdW-DF2 search for a saddle and its ends in our DFT code, with the learned potential PET-MAD choosing the steps, 2 runs (86 atoms): 335 to 1,301 s each on 16 vCPUs (AMD EPYC).", "rev-vdW-DF2 relaxation of a slab in our DFT code (84 atoms): 22 s on 16 vCPUs (AMD EPYC).", "rev-vdW-DF2 single point on a slab in our DFT code, with a search for lower electronic states, 3 runs (84 to 86 atoms): 16 to 386 s each on 16 vCPUs (AMD EPYC, Intel Xeon).", "r²SCAN+rVV10 single point on a slab in our DFT code, with a search for lower electronic states, 2 runs (84 to 86 atoms): 87 to 815 s each on 16 vCPUs (AMD EPYC).", "optB88-vdW single point on a slab in our DFT code, with a search for lower electronic states, 2 runs (84 to 86 atoms): 23 to 199 s each on 16 vCPUs (AMD EPYC).", "RPBE single point on a slab in our DFT code, with a search for lower electronic states, 2 runs (84 to 86 atoms): 21 to 116 s each on 16 vCPUs (AMD EPYC).", "searches for saddles and their ends with a learned potential, and not DFT (86 atoms): 15 s on one shared H100.", "rev-vdW-DF2 force constants of an adsorbate by finite differences in our DFT code (86 atoms): 302 s on 16 vCPUs (AMD EPYC)."]}